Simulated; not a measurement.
{"formula": "Cs2RbPuO5", "space_group": "Immm", "property": "magnetic ground state among collinear orders", "method": {"name": "r²SCAN", "program": "dft", "known_error": "On compounds of Ce, Yb and the actinides in our tests, it told rightly whether a magnet has a net moment or is an antiferromagnet in 29 of 41, and gave moments to 30 of 43 that have no magnetic order."}, "notes": ["The moments are spins alone, and a site's is that within a sphere whose radius is about 0.4 of its atom's shortest bond.", "A label such as O2 counts that element's sites, in the structure's order.", "The values with spin–orbit coupling rest on a further run, with no atom moved and the spins started along c. All the others leave it out. A small change in an actinide's spin doesn't show that the coupling matters little.", "A partly filled 5f shell has several states in r²SCAN, and a calculation can end in one that is up to 0.1 eV per atom above the lowest, with another gap and another ranking of the magnetic orders.", "The moments on plutonium are the spins alone, without the orbital moment, which opposes the spin and is usually as large or larger. The real moments on plutonium, and their order, may be quite different, or they may vanish.", "r²SCAN puts the filled 5f levels of plutonium too high and the empty ones too low, so the real gap may be much wider than r²SCAN's, as it was by 1.5 to 2 eV in our tests of three dioxides.", "With spin–orbit coupling a gap in r²SCAN is usually too narrow, so it needn't be nearer the real one than the gap without."], "caution": "Some of these results are doubtful; see the notes after them.", "values": {"magnetic_order": "antiferromagnetic", "kind_of_order_is_decided_in_this_method": true, "net_moment_μB_per_formula_unit": 0.0, "site_moments_μB": {"Pu": [1.1, -1.1], "O2": [0.06, -0.06]}, "with_spin_orbit": {"sizes_of_spin_moments_μB": {"Pu": 1.03}}, "without_it_on_the_same_k_points": {"sizes_of_spin_moments_μB": {"Pu": 1.1}}, "list_of_orders": [{"order": "the ground state's order (spins opposed in all of the Pu–Pu pairs at 4.34 Å, all at 6.46 Å and half at 7.86 Å)", "energy_meV_per_magnetic_atom": -8.4}, {"order": "spins opposed in all of the Pu–Pu pairs at 4.34 Å, none at 6.46 Å and half at 7.86 Å", "energy_meV_per_magnetic_atom": -8.4}, {"order": "spins opposed in none of the Pu–Pu pairs at 4.34 Å, none at 6.46 Å and all at 7.86 Å", "energy_meV_per_magnetic_atom": 0.0}, {"order": "parallel spins", "energy_meV_per_magnetic_atom": 0}]}, "structure": {"cell": {"a": 4.345, "b": 6.462, "c": 13.654}, "sites": [["Cs", "4i", 0, 0, 0.2751], ["Rb", "2b", 0, 0.5, 0.5], ["Pu", "2d", 0.5, 0, 0.5], ["O", "2c", 0.5, 0.5, 0], ["O", "8l", 0, 0.2895, 0.1006]], "relaxed_in": "r²SCAN", "starting_structure": "a calculated one from the Alexandria database"}, "ground_state": {"method": "r²SCAN", "program": "dft", "energy_above_hull_meV_per_atom": 0}, "notes_on_the_results": {"notes": ["By their coarse meshes of k-points, the list's energies can be several meV off.", "Spins are opposed in all of the Pu–Pu pairs at 4.34 Å. The spins form alternating (110) layers, 3.6 Å apart. The pairs that O bridges at over 140° are Pu–O–Pu at 4.34 Å (180°), all opposed.", "This is the lowest state found from six collinear starts. The list's distances and energies, per Pu, are from rougher runs with fewer k-points, on the structure relaxed from parallel spins. With the full k-points, and relaxed only where that promised a gain, this state lies 8.4 meV per Pu below parallel spins. Relaxing this order promised next to no gain, so its structure is the one to which the parallel start relaxed. The list leaves out further states, from +0.1 up."]}}